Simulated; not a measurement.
{"subject": "Diffusion of Nb along the coincidence interface of Mo(110) with Si-terminated 3C-SiC(111)", "series": ["Solutes and the host's own atoms diffusing along the coincidence interface of Mo(110) with Si-terminated 3C-SiC(111), in which the moving element changes", "Diffusion of Nb along interfaces of Mo (bcc), in which the liner or cap changes"], "method": "Plane-wave PAW r²SCAN, at a cutoff of 450 eV, with no spin–orbit coupling, zero-point energy, tunnelling or entropy. The periodic cell has 150 sites and one defect, 8.2 Å from its images. Its size is fixed, as are the atoms at its second interface, 13.0 Å away through the Mo and 10.1 Å on the other side. The perfect crystal's cell has 128 sites, and meshes that are about as dense. A learned potential proposed the defect's forms and the hops between them, some of several atoms at once, from 4.5 Å into the Mo, where heights are negative, to 1.0 Å beyond the interface. The guest wasn't tried on the sites of the SiC or inside that, where it may lie lower. An optimiser of ours then relaxed on r²SCAN's forces the forms that might be lowest, and the forms and saddles of the lowest routes, aiming at 0.03 eV/Å, on 5 k-points and with a Gaussian smearing of 0.25 eV. Those runs had no spin. It passed by those of the host's hops that the potential, corrected by the case's DFT results, put about 0.3 eV or more under their route's top. Hops in which atoms pass from site to site in a ring round the cell were left out. Each relaxed hop was traced from end to end, in steps that move no atom by more than about 1 Å, so a short one may have no points but its ends and its top. No frequencies were calculated. Each energy is a single point on 30 k-points, with a search for lower electronic states, extrapolated from a smearing of 0.15 eV. There the program solves a few k-points and interpolates to the rest, and the search's trials take a coarser mesh. The other methods are such single points on r²SCAN's deciding structures, on 30 k-points, scaled to their own volume of Mo: PBEsol (390 eV, lengths × 0.9932) and RPBE (390 eV, lengths × 1.008). Lengths, charges and moments are r²SCAN's. A route is a chain of hops that carries Nb on without end, at least partly along the named direction, and its migration barrier is its highest point over that defect's lowest form. A guest and its vacancy or extra atom travel together, within about half the cell's width, so routes on which they part are left out. Each activation energy counts from the lowest state in its own cell, so where the interface binds the mover it can have a higher one than the crystal and still carry more. An activation energy adds the cost of forming that defect from the lowest state of Nb in the same cell, with the host's atoms taken from or given to the perfect crystal.", "known_errors": "In random cases without a gap, a second search, twice as hard and on another potential, changed the easiest direction's value by 0.03 eV on average (2% of the mean value), and by over 0.1 eV in 4 of 32, and the other direction's by 0.02 eV on average (1% of the mean value), and by over 0.1 eV in 3 of 32. In tests, mostly of metals' grain boundaries, a new search in a cell of about twice the area changed the easiest direction's value by 0.15 eV on average (8% of the mean value), and by over 0.1 eV in 7 of 12, and the other direction's by 0.13 eV on average (6% of the mean value), and by over 0.1 eV in 3 of 11. One ordered boundary or interface at 0 K isn't a real one, which is more disordered and has many routes.", "lab_check": "This sort missed its lab check, of activation energies along wires' interfaces. Differences between liners or caps were off by 0.39 eV, or 128% of their measured size. Real liners and caps are often amorphous, and ours are crystals.", "clean_interface": {"method": "r²SCAN", "surface_cells_of_wire_and_partner": [6, 5], "angle_between_their_shortest_lattice_vectors_deg": 19.5, "wire_strain_percent": 0, "partner_principal_strains_percent": [2.3, 0.2], "wire_thickness_A": 13.0, "partner_thickness_A": 10.2, "wire_atoms_in_a_full_layer": 12, "wire_atoms_added_at_the_interface": -2, "wires_outer_layers": [{"atoms": 10, "spacing_from_the_partners_first_layer_A": 1.9}], "pairs_across_the_interface": {"Mo-C": {"shortest_A": 2.52, "within_2.76_A": {"pairs_per_nm2": 11.9, "mean_A": 2.53}}, "Mo-Si": {"shortest_A": 2.52, "within_3.18_A": {"pairs_per_nm2": 35.6, "mean_A": 2.62}}}, "work_of_separation_J_m2": 4.15, "parted_face": "The faces keep the interface's own arrangement or number of atoms, so they aren't both perfect.", "work_of_adhesion_against_a_perfect_face_J_m2": 3.71, "work_of_parting_one_layer_within_the_wire_J_m2": 5.89, "found_by": "learned potentials' searches over translations and the number of the wire's atoms, with the lowest forms relaxed in r²SCAN. The orientation and termination were chosen, and the interface was kept sharp."}, "doubts": ["Some of these results are doubtful; see the notes after them."], "in_the_perfect_crystal": [{"defect": "Nb on a site", "searched": {"PET-MAD": {"starts": 5, "forms": 1}, "r²SCAN": {"forms": 1}}, "forms": [{"form": "A", "Nb": {"neighbours_A": {"Mo": [2.75, 2.75, 2.75, 2.75, 2.75, 2.75, 2.75, 2.75, 3.16, 3.16, 3.16, 3.16, 3.16, 3.16]}, "next_atom_beyond_those_A": 4.46, "Voronoi_volume_A3": 15.9, "from_the_nearest_Mo_site_A": 0.0, "Bader_charge_e": 0.69}, "over_the_lowest_form_eV": {"r²SCAN": 0.0}}], "lowest_form_over_the_lowest_state_of_Nb_here_eV": {"r²SCAN": 0.0, "PBEsol": 0.0, "RPBE": 0.0}}, {"defect": "Nb in place of Mo, with one Mo vacancy", "searched": {"PET-MAD": {"starts": 25, "forms": 5, "paths": 16}, "r²SCAN": {"forms": 5, "paths": 3, "further_tops_looked_at": 1}}, "forms": [{"form": "A", "Nb": {"neighbours_A": {"Mo": [2.74, 2.74, 2.74, 2.74, 2.75, 2.75, 2.75, 2.75, 3.16, 3.16, 3.16, 3.16, 3.19, 3.19]}, "next_atom_beyond_those_A": 4.46, "Voronoi_volume_A3": 15.9, "from_the_nearest_Mo_site_A": 0.0, "Bader_charge_e": 0.67}, "emptiest_Mo_site_before_it_was_emptied": {"neighbours_A": {"Mo": [2.73, 2.73, 2.73, 2.73, 2.73, 2.73, 2.73, 2.73, 3.15, 3.15, 3.15, 3.15, 3.15, 3.15]}, "next_atom_beyond_those_A": 4.46, "Voronoi_volume_A3": 15.6}, "nearest_atom_to_that_site_now_A": 2.71, "Nb_to_that_A": 6.3, "over_the_lowest_form_eV": {"r²SCAN": 0.0}}, {"form": "B", "Nb": {"neighbours_A": {"Mo": [2.74, 2.75, 2.75, 2.75, 2.75, 2.75, 2.75, 2.77, 3.16, 3.16, 3.16, 3.16, 3.16, 3.17]}, "next_atom_beyond_those_A": 4.46, "Voronoi_volume_A3": 16.0, "from_the_nearest_Mo_site_A": 0.0, "Bader_charge_e": 0.69}, "emptiest_Mo_site_before_it_was_emptied": {"neighbours_A": {"Mo": [2.73, 2.73, 2.73, 2.73, 2.73, 2.73, 2.73, 2.73, 3.15, 3.15, 3.15, 3.15, 3.15, 3.15]}, "next_atom_beyond_those_A": 4.46, "Voronoi_volume_A3": 15.6}, "nearest_atom_to_that_site_now_A": 2.7, "Nb_to_that_A": 5.22, "over_the_lowest_form_eV": {"r²SCAN": 0.01}}, {"form": "C", "Nb": {"neighbours_A": {"Mo": [2.75, 2.75, 2.75, 2.75, 2.75, 2.75, 2.75, 2.75, 3.15, 3.15, 3.15, 3.15, 3.17, 3.17]}, "next_atom_beyond_those_A": 4.45, "Voronoi_volume_A3": 15.9, "from_the_nearest_Mo_site_A": 0.01, "Bader_charge_e": 0.69}, "emptiest_Mo_site_before_it_was_emptied": {"neighbours_A": {"Mo": [2.73, 2.73, 2.73, 2.73, 2.73, 2.73, 2.73, 2.73, 3.15, 3.15, 3.15, 3.15, 3.15, 3.15]}, "next_atom_beyond_those_A": 4.46, "Voronoi_volume_A3": 15.6}, "nearest_atom_to_that_site_now_A": 2.7, "Nb_to_that_A": 4.44, "over_the_lowest_form_eV": {"r²SCAN": 0.02}}, {"form": "D", "Nb": {"neighbours_A": {"Mo": [2.72, 2.72, 2.72, 2.76, 2.77, 2.77, 2.82, 3.11, 3.11, 3.11, 3.2, 3.2, 3.2]}, "next_atom_beyond_those_A": 4.36, "Voronoi_volume_A3": 17.7, "from_the_nearest_Mo_site_A": 0.09, "Bader_charge_e": 0.72}, "emptiest_Mo_site_before_it_was_emptied": {"neighbours_A": {"Mo": [2.73, 2.73, 2.73, 2.73, 2.73, 2.73, 2.73, 2.73, 3.15, 3.15, 3.15, 3.15, 3.15, 3.15]}, "next_atom_beyond_those_A": 4.46, "Voronoi_volume_A3": 15.6}, "nearest_atom_to_that_site_now_A": 2.64, "Nb_to_that_A": 2.64, "over_the_lowest_form_eV": {"r²SCAN": 0.03}}], "lowest_form_over_the_lowest_state_of_Nb_here_eV": {"r²SCAN": 3.05, "PBEsol": 2.97, "RPBE": 2.75}, "main_hops": [{"hop": 1, "between_forms": ["D", "D"], "atoms_that_move_A": [["Nb", 2.55]], "Nb_at_the_top": {"neighbours_A": {"Mo": [2.69, 2.69, 2.69, 2.7, 2.7, 2.7]}, "next_atom_beyond_those_A": 3.38, "Voronoi_volume_A3": 19.8, "Bader_charge_e": 0.71}, "top_over_its_two_ends_eV": {"r²SCAN": [1.14, 1.14]}, "top_over_the_lowest_form_eV": {"r²SCAN": 1.17}}, {"hop": 2, "between_forms": ["D", "C"], "atoms_that_move_A": [["Mo", 2.68]], "Mo_at_the_top": {"neighbours_A": {"Mo": [2.65, 2.66, 2.66, 2.7, 2.71, 2.71]}, "next_atom_beyond_those_A": 3.19, "Voronoi_volume_A3": 19.3, "Bader_charge_e": 0.1}, "top_over_its_two_ends_eV": {"r²SCAN": [1.36, 1.37]}, "top_over_the_lowest_form_eV": {"r²SCAN": 1.39}}], "lowest_route_in_any_direction": {"hops_in_a_repeat": 7, "repeat_A": 2.74, "highest_hop": 2, "migration_barrier_eV": {"r²SCAN": 1.39, "PBEsol": 1.29, "RPBE": 1.23}}}, {"defect": "Nb as an interstitial, or on a site beside an interstitial Mo atom", "not_calculated": "The learned potential put this defect's forms, and any routes that it found, over 1 eV above another's."}], "at_the_interface": [{"defect": "Nb on a site", "searched": {"PET-MAD": {"starts": 27, "forms": 11}, "r²SCAN": {"forms": 5}}, "forms": [{"form": "A", "Nb": {"height_A": -0.97, "neighbours_A": {"C": [2.53], "Si": [2.61, 2.68, 2.72], "Mo": [2.65, 2.88, 2.98, 3.02, 3.05, 3.09, 3.16, 3.24, 3.29, 3.3]}, "next_atom_beyond_those_A": 3.96, "Voronoi_volume_A3": 17.2, "from_the_nearest_Mo_site_A": 0.02, "Bader_charge_e": 0.84}, "over_the_lowest_form_eV": {"r²SCAN": 0.0}}, {"form": "B", "Nb": {"height_A": -0.99, "neighbours_A": {"C": [2.54], "Mo": [2.56, 2.99, 3.0, 3.02, 3.06, 3.09, 3.19, 3.21, 3.22, 3.24], "Si": [2.59, 2.66, 2.74]}, "next_atom_beyond_those_A": 3.94, "Voronoi_volume_A3": 16.9, "from_the_nearest_Mo_site_A": 0.03, "Bader_charge_e": 0.86}, "over_the_lowest_form_eV": {"r²SCAN": 0.07}}, {"form": "C", "Nb": {"height_A": -0.97, "neighbours_A": {"C": [2.52], "Si": [2.64, 2.66, 2.67], "Mo": [2.66, 2.66]}, "next_atom_beyond_those_A": 3.0, "Voronoi_volume_A3": 17.2, "from_the_nearest_Mo_site_A": 0.05, "Bader_charge_e": 0.86}, "over_the_lowest_form_eV": {"r²SCAN": 0.07}}], "lowest_form_over_the_lowest_state_of_Nb_here_eV": {"r²SCAN": 0.0, "PBEsol": 0.0, "RPBE": 0.0}}, {"defect": "Nb in place of Mo, with one Mo vacancy", "searched": {"PET-MAD": {"starts": 249, "forms": 223, "paths": 725}, "r²SCAN": {"forms": 54, "paths": 54, "further_tops_looked_at": 73}}, "forms": [{"form": "A", "Nb": {"height_A": -2.81, "neighbours_A": {"Mo": [2.75, 2.75, 2.78, 2.81, 2.97, 3.01, 3.19, 3.2, 3.29, 3.38, 3.38]}, "next_atom_beyond_those_A": 3.51, "Voronoi_volume_A3": 21.6, "from_the_nearest_Mo_site_A": 0.44, "Bader_charge_e": 0.82}, "emptiest_Mo_site_before_it_was_emptied": {"height_A": -0.94, "neighbours_A": {"Mo": [2.45, 2.75, 3.0, 3.02, 3.05], "Si": [2.52, 2.62, 2.75], "C": [2.53]}, "next_atom_beyond_those_A": 3.13, "Voronoi_volume_A3": 16.7}, "nearest_atom_to_that_site_now_A": 2.01, "Nb_to_that_A": 2.01, "over_the_lowest_form_eV": {"r²SCAN": 0.0}}, {"form": "B", "Nb": {"height_A": -1.01, "neighbours_A": {"Mo": [2.48, 2.84, 3.02, 3.03, 3.08], "C": [2.57], "Si": [2.62, 2.66, 2.8]}, "next_atom_beyond_those_A": 3.19, "Voronoi_volume_A3": 17.7, "from_the_nearest_Mo_site_A": 0.13, "Bader_charge_e": 0.88}, "emptiest_Mo_site_before_it_was_emptied": {"height_A": -0.94, "neighbours_A": {"Mo": [2.45, 2.75, 3.0, 3.02, 3.05], "Si": [2.52, 2.62, 2.75], "C": [2.53]}, "next_atom_beyond_those_A": 3.13, "Voronoi_volume_A3": 16.7}, "nearest_atom_to_that_site_now_A": 2.2, "Nb_to_that_A": 5.34, "over_the_lowest_form_eV": {"r²SCAN": 0.4}}, {"form": "C", "Nb": {"height_A": -0.98, "neighbours_A": {"C": [2.52], "Mo": [2.63, 2.68], "Si": [2.66, 2.66, 2.66]}, "next_atom_beyond_those_A": 2.99, "Voronoi_volume_A3": 17.2, "from_the_nearest_Mo_site_A": 0.14, "Bader_charge_e": 0.86}, "emptiest_Mo_site_before_it_was_emptied": {"height_A": -0.94, "neighbours_A": {"Mo": [2.46, 2.75, 2.91, 3.08, 3.08], "C": [2.53], "Si": [2.56, 2.59, 2.7]}, "next_atom_beyond_those_A": 3.13, "Voronoi_volume_A3": 16.5}, "nearest_atom_to_that_site_now_A": 2.24, "Nb_to_that_A": 5.36, "over_the_lowest_form_eV": {"r²SCAN": 0.61}}, {"form": "D", "Nb": {"height_A": -3.09, "neighbours_A": {"Mo": [2.72, 2.76, 2.77, 2.77, 2.77, 2.87, 2.89, 3.05, 3.06, 3.13, 3.26, 3.37]}, "next_atom_beyond_those_A": 3.85, "Voronoi_volume_A3": 18.5, "from_the_nearest_Mo_site_A": 0.32, "Bader_charge_e": 0.73}, "emptiest_Mo_site_before_it_was_emptied": {"height_A": -3.16, "neighbours_A": {"Mo": [2.63, 2.66, 2.68, 2.69, 2.76, 2.76, 2.78, 2.97, 2.99, 3.13, 3.19, 3.2, 3.22]}, "next_atom_beyond_those_A": 3.95, "Voronoi_volume_A3": 15.9}, "nearest_atom_to_that_site_now_A": 2.37, "Nb_to_that_A": 2.37, "over_the_lowest_form_eV": {"r²SCAN": 2.08}}, {"form": "E", "Nb": {"height_A": -3.08, "neighbours_A": {"Mo": [2.7, 2.75, 2.77, 2.78, 2.8, 2.82, 2.93, 3.05, 3.06, 3.13, 3.35, 3.4]}, "next_atom_beyond_those_A": 3.77, "Voronoi_volume_A3": 18.7, "from_the_nearest_Mo_site_A": 0.34, "Bader_charge_e": 0.75}, "emptiest_Mo_site_before_it_was_emptied": {"height_A": -3.16, "neighbours_A": {"Mo": [2.61, 2.66, 2.68, 2.75, 2.75, 2.76, 2.78, 2.87, 3.09, 3.13, 3.16, 3.18, 3.21]}, "next_atom_beyond_those_A": 4.12, "Voronoi_volume_A3": 15.9}, "nearest_atom_to_that_site_now_A": 2.25, "Nb_to_that_A": 2.35, "over_the_lowest_form_eV": {"r²SCAN": 2.18}}, {"form": "F", "Nb": {"height_A": -1.0, "neighbours_A": {"C": [2.53], "Si": [2.65, 2.67, 2.68], "Mo": [2.67, 2.75, 2.96, 3.05, 3.06, 3.09, 3.13, 3.21, 3.22, 3.3]}, "next_atom_beyond_those_A": 4.0, "Voronoi_volume_A3": 16.7, "from_the_nearest_Mo_site_A": 0.08, "Bader_charge_e": 0.86}, "emptiest_Mo_site_before_it_was_emptied": {"height_A": -3.17, "neighbours_A": {"Mo": [2.5, 2.71, 2.72, 2.74, 2.75, 2.78, 2.8, 3.02, 3.02, 3.13, 3.16, 3.2, 3.22]}, "next_atom_beyond_those_A": 3.96, "Voronoi_volume_A3": 16.0}, "nearest_atom_to_that_site_now_A": 1.64, "Nb_to_that_A": 3.9, "host_atoms_well_off_their_sites": 2, "over_the_lowest_form_eV": {"r²SCAN": 2.31}}], "main_hops": [{"hop": 1, "between_forms": ["D", "E"], "atoms_that_move_A": [["Nb", 2.04]], "Nb_at_the_top": {"height_A": -3.08, "neighbours_A": {"Mo": [2.63, 2.71, 2.71, 2.77, 2.78, 2.83, 3.06, 3.18, 3.22]}, "next_atom_beyond_those_A": 3.36, "Voronoi_volume_A3": 19.3, "Bader_charge_e": 0.72}, "top_over_its_two_ends_eV": {"r²SCAN": [0.5, 0.4]}, "top_over_the_lowest_form_eV": {"r²SCAN": 2.58}}, {"hop": 2, "between_forms": ["one that isn't listed", "one that isn't listed"], "atoms_that_move_A": [["Mo", 3.3]], "Mo_at_the_top": {"height_A": -1.26, "neighbours_A": {"Mo": [2.34, 2.6], "Si": [2.51]}, "next_atom_beyond_those_A": 2.87, "Voronoi_volume_A3": 19.7, "Bader_charge_e": 0.14}, "top_over_the_lowest_form_eV": {"r²SCAN": 2.64}}, {"hop": 3, "between_forms": ["C", "one that isn't listed"], "atoms_that_move_A": [["Mo", 2.84], ["Mo", 2.28], ["Mo", 2.18]], "Mo_at_the_top": {"height_A": -3.1, "neighbours_A": {"Mo": [2.51, 2.54, 2.66, 2.7, 2.74, 2.77]}, "next_atom_beyond_those_A": 3.09, "Voronoi_volume_A3": 18.4, "Bader_charge_e": 0.09}, "top_over_the_lowest_form_eV": {"r²SCAN": 2.65}}, {"hop": 4, "between_forms": ["F", "C"], "atoms_that_move_A": [["Mo", 2.36], ["Mo", 2.24], ["Mo", 1.03]], "Mo_at_the_top": {"height_A": -3.1, "neighbours_A": {"Mo": [2.51, 2.54, 2.66, 2.7, 2.75, 2.77]}, "next_atom_beyond_those_A": 3.09, "Voronoi_volume_A3": 18.4, "Bader_charge_e": 0.09}, "top_over_its_two_ends_eV": {"r²SCAN": [0.35, 2.04]}, "top_over_the_lowest_form_eV": {"r²SCAN": 2.65}}, {"hop": 5, "between_forms": ["one that isn't listed", "one that isn't listed"], "atoms_that_move_A": [["Mo", 2.68], ["Mo", 2.23], ["Nb", 2.02]], "Nb_at_the_top": {"height_A": -1.05, "neighbours_A": {"Mo": [2.55, 2.97, 3.05, 3.06, 3.08, 3.08, 3.21], "C": [2.59], "Si": [2.61, 2.72, 2.78]}, "next_atom_beyond_those_A": 3.24, "Voronoi_volume_A3": 17.7, "Bader_charge_e": 0.85}, "top_over_the_lowest_form_eV": {"r²SCAN": 2.66}}, {"hop": 6, "between_forms": ["A", "B"], "atoms_that_move_A": [["Mo", 2.82], ["Mo", 2.67], ["Mo", 2.17], ["Nb", 1.91]], "Nb_at_the_top": {"height_A": -1.1, "neighbours_A": {"Mo": [2.39, 2.98, 3.07, 3.07, 3.13], "Si": [2.65, 2.71, 2.85], "C": [2.67]}, "next_atom_beyond_those_A": 3.27, "Voronoi_volume_A3": 17.8, "Bader_charge_e": 0.87}, "top_over_its_two_ends_eV": {"r²SCAN": [2.7, 2.31]}, "top_over_the_lowest_form_eV": {"r²SCAN": 2.7}}], "lowest_route_along_[-111]": {"hops_in_a_repeat": 30, "repeat_A": {"[-111]": 5.46, "[1-12]": 0.0}, "highest_hop": 4, "migration_barrier_eV": {"r²SCAN": 2.65, "PBEsol": 2.42, "RPBE": 2.34}}, "lowest_route_along_[1-12]": {"hops_in_a_repeat": 20, "repeat_A": {"[-111]": 2.73, "[1-12]": 7.72}, "highest_hop": 6, "migration_barrier_eV": {"r²SCAN": 2.7, "PBEsol": 2.42, "RPBE": 2.41}}}, {"defect": "Nb as an interstitial, or on a site beside an interstitial Mo atom", "searched": {"PET-MAD": {"starts": 268, "forms": 112, "paths": 1417}, "r²SCAN": {"forms": 31, "paths": 23, "further_tops_looked_at": 39}}, "forms": [{"form": "A", "Nb": {"height_A": -0.99, "neighbours_A": {"C": [2.57], "Mo": [2.64, 2.94, 2.97, 3.0, 3.1, 3.13, 3.13, 3.19], "Si": [2.66, 2.72, 2.78]}, "next_atom_beyond_those_A": 3.3, "Voronoi_volume_A3": 17.7, "from_the_nearest_Mo_site_A": 0.1, "Bader_charge_e": 0.87}, "Mo_atom_farthest_off_a_site": {"height_A": -1.36, "neighbours_A": {"Si": [2.44], "Mo": [2.49, 2.54, 2.57, 2.58, 2.65]}, "next_atom_beyond_those_A": 2.94, "Voronoi_volume_A3": 15.3, "from_the_nearest_Mo_site_A": 1.35}, "Nb_to_that_A": 3.44, "host_atoms_well_off_their_sites": 2, "over_the_lowest_form_eV": {"r²SCAN": 0.0}}, {"form": "B", "Nb": {"height_A": -1.01, "neighbours_A": {"C": [2.56], "Si": [2.62, 2.71, 2.8], "Mo": [2.63, 2.91, 2.96, 3.03, 3.09, 3.13, 3.15, 3.17]}, "next_atom_beyond_those_A": 3.3, "Voronoi_volume_A3": 17.2, "from_the_nearest_Mo_site_A": 0.11, "Bader_charge_e": 0.85}, "Mo_atom_farthest_off_a_site": {"height_A": -1.29, "neighbours_A": {"Mo": [2.56, 2.57, 2.61, 2.61, 2.63, 2.95, 3.08], "Si": [2.74, 2.84, 2.93]}, "next_atom_beyond_those_A": 3.3, "Voronoi_volume_A3": 15.4, "from_the_nearest_Mo_site_A": 1.69}, "Nb_to_that_A": 3.45, "host_atoms_well_off_their_sites": 3, "over_the_lowest_form_eV": {"r²SCAN": 0.02}}, {"form": "C", "Nb": {"height_A": -1.01, "neighbours_A": {"Mo": [2.58, 2.86, 3.0, 3.02, 3.03, 3.17, 3.2, 3.22], "C": [2.58], "Si": [2.62, 2.76, 2.78]}, "next_atom_beyond_those_A": 3.27, "Voronoi_volume_A3": 17.2, "from_the_nearest_Mo_site_A": 0.11, "Bader_charge_e": 0.87}, "Mo_atom_farthest_off_a_site": {"height_A": -1.38, "neighbours_A": {"Si": [2.44], "Mo": [2.5, 2.56, 2.56, 2.57, 2.63]}, "next_atom_beyond_those_A": 2.92, "Voronoi_volume_A3": 15.3, "from_the_nearest_Mo_site_A": 1.4}, "Nb_to_that_A": 3.17, "host_atoms_well_off_their_sites": 2, "over_the_lowest_form_eV": {"r²SCAN": 0.03}}, {"form": "D", "Nb": {"height_A": -0.99, "neighbours_A": {"Si": [2.55, 2.75, 2.91], "C": [2.58], "Mo": [2.61, 2.65, 2.81, 2.86, 3.16]}, "next_atom_beyond_those_A": 3.26, "Voronoi_volume_A3": 17.2, "from_the_nearest_Mo_site_A": 0.32, "Bader_charge_e": 0.81}, "Mo_atom_farthest_off_a_site": {"height_A": -1.3, "neighbours_A": {"Mo": [2.55, 2.56, 2.61, 2.61, 2.61, 2.95, 3.09], "Si": [2.75, 2.88, 2.9]}, "next_atom_beyond_those_A": 3.31, "Voronoi_volume_A3": 15.4, "from_the_nearest_Mo_site_A": 1.73}, "Nb_to_that_A": 3.39, "host_atoms_well_off_their_sites": 3, "over_the_lowest_form_eV": {"r²SCAN": 0.13}}, {"form": "E", "Nb": {"height_A": -0.93, "neighbours_A": {"C": [2.56], "Si": [2.56, 2.65, 2.89], "Mo": [2.61, 2.66, 2.75, 2.93, 2.97, 3.02, 3.02, 3.29, 3.31]}, "next_atom_beyond_those_A": 3.81, "Voronoi_volume_A3": 16.0, "from_the_nearest_Mo_site_A": 0.32, "Bader_charge_e": 0.8}, "Mo_atom_farthest_off_a_site": {"height_A": -1.3, "neighbours_A": {"Mo": [2.53, 2.56, 2.6, 2.6, 2.62, 2.92, 3.09], "Si": [2.78, 2.85, 2.9]}, "next_atom_beyond_those_A": 3.33, "Voronoi_volume_A3": 15.3, "from_the_nearest_Mo_site_A": 1.73}, "Nb_to_that_A": 5.01, "host_atoms_well_off_their_sites": 3, "over_the_lowest_form_eV": {"r²SCAN": 0.29}}, {"form": "F", "Nb": {"height_A": -1.01, "neighbours_A": {"Mo": [2.48, 2.61, 2.7, 2.82, 2.89, 2.95], "Si": [2.54, 2.74, 3.08], "C": [2.67]}, "next_atom_beyond_those_A": 3.29, "Voronoi_volume_A3": 16.1, "from_the_nearest_Mo_site_A": 0.53, "Bader_charge_e": 0.77}, "Mo_atom_farthest_off_a_site": {"height_A": -1.27, "neighbours_A": {"Mo": [2.41, 2.63, 2.66, 2.67, 2.74, 2.91], "Nb": [2.48], "Si": [2.51, 2.98]}, "next_atom_beyond_those_A": 3.14, "Voronoi_volume_A3": 14.5, "from_the_nearest_Mo_site_A": 1.39}, "Nb_to_that_A": 2.48, "host_atoms_well_off_their_sites": 2, "over_the_lowest_form_eV": {"r²SCAN": 0.72}}, {"form": "G", "Nb": {"height_A": -1.25, "neighbours_A": {"Mo": [2.51, 2.59, 2.6, 2.7, 2.79, 2.91, 3.06], "Si": [2.73, 2.78, 3.12]}, "next_atom_beyond_those_A": 3.22, "Voronoi_volume_A3": 15.9, "from_the_nearest_Mo_site_A": 1.27, "Bader_charge_e": 0.56}, "Mo_atom_farthest_off_a_site": {"height_A": -1.3, "neighbours_A": {"Si": [2.47], "Nb": [2.51], "Mo": [2.51, 2.54, 2.65, 2.66, 2.92, 2.98, 3.05]}, "next_atom_beyond_those_A": 3.2, "Voronoi_volume_A3": 15.1, "from_the_nearest_Mo_site_A": 1.36}, "Nb_to_that_A": 2.51, "host_atoms_well_off_their_sites": 2, "over_the_lowest_form_eV": {"r²SCAN": 0.95}}, {"form": "H", "Nb": {"height_A": -1.19, "neighbours_A": {"Si": [2.56, 2.99, 3.19], "Mo": [2.63, 2.66, 2.68, 2.72, 2.78, 3.03, 3.05, 3.14], "C": [3.25, 3.27]}, "next_atom_beyond_those_A": 3.61, "Voronoi_volume_A3": 17.2, "from_the_nearest_Mo_site_A": 1.39, "Bader_charge_e": 0.62}, "Mo_atom_farthest_off_a_site": {"height_A": -1.27, "neighbours_A": {"Mo": [2.47, 2.58, 2.72, 2.73, 2.79, 2.96], "Si": [2.52], "Nb": [2.68]}, "next_atom_beyond_those_A": 3.13, "Voronoi_volume_A3": 15.8, "from_the_nearest_Mo_site_A": 1.67}, "Nb_to_that_A": 2.68, "host_atoms_well_off_their_sites": 3, "over_the_lowest_form_eV": {"r²SCAN": 1.88}}], "main_hops": [{"hop": 1, "between_forms": ["E", "G"], "atoms_that_move_A": [["Mo", 1.29], ["Mo", 1.09], ["Nb", 1.06], ["Mo", 1.06], ["Mo", 0.9]], "Nb_at_the_top": {"height_A": -0.97, "neighbours_A": {"Mo": [2.5, 2.76, 2.83, 2.85, 2.87, 2.89, 3.09, 3.14], "Si": [2.55, 2.59, 3.14], "C": [2.63]}, "next_atom_beyond_those_A": 3.53, "Voronoi_volume_A3": 15.9, "Bader_charge_e": 0.7}, "top": "A saddle that converged only to 0.25 eV/Å.", "top_over_its_two_ends_eV": {"r²SCAN": [1.08, 0.42]}, "top_over_the_lowest_form_eV": {"r²SCAN": 1.37}}, {"hop": 2, "between_forms": ["H", "E"], "atoms_that_move_A": [["Mo", 1.58], ["Nb", 1.23], ["Mo", 1.15], ["Mo", 1.03], ["Mo", 0.95], ["Mo", 0.93]], "Nb_at_the_top": {"height_A": -1.19, "neighbours_A": {"Si": [2.56, 2.99, 3.19], "Mo": [2.63, 2.66, 2.68, 2.72, 2.78, 3.03, 3.05, 3.14], "C": [3.25, 3.27]}, "next_atom_beyond_those_A": 3.61, "Voronoi_volume_A3": 17.2, "Bader_charge_e": 0.62}, "top": "Its higher end, as no barrier was found between the two.", "top_over_its_two_ends_eV": {"r²SCAN": [0.0, 1.59]}, "top_over_the_lowest_form_eV": {"r²SCAN": 1.88}}, {"hop": 3, "between_forms": ["E", "D"], "atoms_that_move_A": [["Mo", 2.89], ["Mo", 2.2], ["Mo", 1.04], ["Mo", 1.03], ["Mo", 0.97], ["Mo", 0.92]], "Mo_at_the_top": {"height_A": -1.31, "neighbours_A": {"Mo": [2.27, 2.4, 2.45, 2.66, 2.76], "Si": [2.45]}, "next_atom_beyond_those_A": 3.02, "Voronoi_volume_A3": 15.1, "Bader_charge_e": -0.2}, "top_over_its_two_ends_eV": {"r²SCAN": [1.61, 1.76]}, "top_over_the_lowest_form_eV": {"r²SCAN": 1.89}}, {"hop": 4, "between_forms": ["F", "H"], "atoms_that_move_A": [["Nb", 1.58], ["Mo", 1.3]], "Nb_at_the_top": {"height_A": -1.17, "neighbours_A": {"Si": [2.53, 3.02], "Mo": [2.57, 2.58, 2.65, 2.76, 2.86, 2.93, 2.95], "C": [2.93]}, "next_atom_beyond_those_A": 3.35, "Voronoi_volume_A3": 16.9, "Bader_charge_e": 0.63}, "top_over_its_two_ends_eV": {"r²SCAN": [1.22, 0.07]}, "top_over_the_lowest_form_eV": {"r²SCAN": 1.95}}], "lowest_route_along_[-111]": {"hops_in_a_repeat": 7, "repeat_A": {"[-111]": 5.46, "[1-12]": 0.0}, "highest_hop": 3, "migration_barrier_eV": {"r²SCAN": 1.89, "PBEsol": 1.83, "RPBE": 1.77}}, "lowest_route_along_[1-12]": {"hops_in_a_repeat": 11, "repeat_A": {"[-111]": 2.73, "[1-12]": 7.72}, "highest_hop": 4, "migration_barrier_eV": {"r²SCAN": 1.95, "PBEsol": 2.01, "RPBE": 1.89}}}], "result": {"in the perfect crystal": {"carried_in_r²SCAN_by": "Nb in place of Mo, with one Mo vacancy", "activation_energy_eV": {"r²SCAN": 4.44, "PBEsol": 4.26, "RPBE": 3.99}}, "along [-111]": {"carried_in_r²SCAN_by": "Nb in place of Mo, with one Mo vacancy", "activation_energy_eV": {"r²SCAN": 3.48, "PBEsol": 3.3, "RPBE": 3.11}}, "along [1-12]": {"carried_in_r²SCAN_by": "Nb in place of Mo, with one Mo vacancy", "activation_energy_eV": {"r²SCAN": 3.53, "PBEsol": 3.3, "RPBE": 3.18}}, "segregation_energy_eV_negative_if_bound": {"r²SCAN": -0.3, "PBEsol": -0.24, "RPBE": -0.25}, "easiest_top_over_the_lowest_state_in_the_perfect_crystal_eV": {"r²SCAN": 3.17, "PBEsol": 3.06, "RPBE": 2.86}, "easiest_direction_less_the_perfect_crystal_eV": {"r²SCAN": -0.96, "PBEsol": -0.96, "RPBE": -0.88}, "agreement": "The methods agree on the sign. In r²SCAN, PBEsol and RPBE the activation energy is lower along the interface. They span 0.08 eV, or 8% of the largest.", "with_the_segregation_energy_counted": {"about": "That difference plus the segregation energy is the change in the activation energy of the flux of Nb, while it's dilute and in equilibrium with the perfect crystal. A strongly bound one soon fills its sites, and then gains less.", "easiest_direction_less_the_perfect_crystal_eV": {"r²SCAN": -1.27, "PBEsol": -1.2, "RPBE": -1.13}, "agreement": "The methods agree on the sign. In r²SCAN, PBEsol and RPBE that flux has a lower activation energy along the interface. They span 0.14 eV, or 11% of the largest."}, "log10_rates": {"about": "The common logarithm of (kT/h) exp(−E/kT), per second, with that activation energy as E. The prefactor is assumed, and entropies and correlation are left out, so it may be off by a few powers of ten.", "at_100_C": {"easiest direction": {"r²SCAN": -34.1, "PBEsol": -31.7, "RPBE": -29.1, "spread": 5.0}, "perfect crystal": {"r²SCAN": -47.1, "PBEsol": -44.6, "RPBE": -41.0, "spread": 6.1}}, "at_400_C": {"easiest direction": {"r²SCAN": -12.9, "PBEsol": -11.6, "RPBE": -10.1, "spread": 2.8}, "perfect crystal": {"r²SCAN": -20.1, "PBEsol": -18.7, "RPBE": -16.7, "spread": 3.4}}}}, "structures": {"of": "Nb in place of Mo, with one Mo vacancy, at the interface, relaxed in r²SCAN", "cell_A": [[-2.7286, 7.7175, 0.0], [-10.9142, 0.0, 0.0], [0.1092, -0.5503, 23.1472]], "interface_at_z_A": 11.57, "symbols": "Si Si Si Si Si Si Si Si Si Si C C C C C C C C C C Mo Mo Mo Mo Mo Mo Mo Mo Mo Mo Mo Mo Si Si Si Si Si Si Si Si Si Si C C C C C C C C C C Si Si Si Si Si Si Si Si Si Si C C C C C C C C C C Si Si Si Si Si Si Si Si Si Si C C C C C C C C C C Mo Mo Mo Mo Mo Mo Mo Mo Mo Mo Mo Mo Mo Mo Mo Mo Mo Mo Mo Mo Mo Mo Mo Mo Mo Mo Mo Mo Mo Mo Mo Mo Mo Mo Mo Mo Mo Mo Mo Mo Mo Mo Mo Mo Mo Mo Mo Mo Mo Mo Mo Mo Mo Mo Mo Mo Nb", "lowest_form_A": [[2.73, -4.57, 20.08], [2.73, -1.49, 20.02], [5.46, -6.15, 20.09], [5.44, -3.02, 20.08], [8.15, -7.68, 20.03], [8.19, -4.57, 20.08], [8.18, -1.49, 20.02], [10.92, -6.15, 20.09], [10.9, -3.02, 20.08], [2.69, -7.68, 20.03], [3.64, -3.02, 20.58], [6.36, -7.69, 20.55], [6.38, -4.57, 20.77], [6.39, -1.48, 20.67], [9.07, -6.13, 20.8], [9.09, -3.02, 20.58], [11.82, -7.69, 20.55], [11.84, -4.57, 20.77], [0.93, -1.48, 20.67], [3.62, -6.13, 20.8], [1.3, -2.69, 22.59], [3.32, -7.82, 22.62], [2.3, -5.28, 22.69], [4.06, -2.7, 22.7], [6.01, -7.83, 22.69], [5.06, -5.27, 22.64], [6.76, -2.69, 22.59], [8.78, -7.82, 22.62], [7.76, -5.28, 22.69], [9.51, -2.7, 22.7], [11.47, -7.83, 22.69], [10.52, -5.27, 22.64], [2.56, -7.61, 12.48], [2.6, -4.56, 12.51], [2.58, -1.46, 12.49], [5.35, -6.1, 12.51], [5.32, -3.0, 12.53], [8.1, -7.62, 12.56], [8.06, -4.53, 12.54], [8.09, -1.4, 12.47], [10.82, -6.11, 12.46], [10.76, -2.97, 12.52], [3.53, -6.09, 13.12], [3.51, -3.0, 13.13], [6.26, -7.64, 13.14], [6.25, -4.55, 13.14], [6.27, -1.45, 13.15], [9.0, -6.07, 13.13], [8.96, -2.98, 13.14], [11.71, -7.61, 13.14], [11.7, -4.53, 13.12], [0.78, -1.43, 13.12], [0.83, -1.46, 15.02], [3.56, -6.1, 15.02], [3.55, -3.01, 15.02], [6.29, -7.65, 15.03], [6.28, -4.56, 15.04], [6.3, -1.47, 15.03], [9.02, -6.09, 15.03], [9.01, -3.0, 15.03], [11.74, -7.64, 15.02], [11.74, -4.55, 15.01], [4.48, -7.64, 15.63], [4.47, -4.56, 15.64], [4.48, -1.48, 15.63], [7.2, -6.1, 15.64], [7.21, -3.02, 15.64], [9.94, -7.64, 15.64], [9.93, -4.55, 15.64], [9.94, -1.47, 15.64], [12.66, -6.09, 15.64], [1.74, -3.02, 15.62], [1.77, -3.03, 17.53], [4.51, -7.65, 17.53], [4.5, -4.56, 17.55], [4.5, -1.49, 17.54], [7.23, -6.11, 17.55], [7.23, -3.03, 17.54], [9.96, -7.65, 17.53], [9.96, -4.56, 17.55], [9.96, -1.48, 17.54], [12.68, -6.1, 17.55], [2.69, -1.48, 18.11], [5.41, -6.1, 18.17], [5.44, -3.03, 18.16], [8.16, -7.65, 18.14], [8.14, -4.58, 18.17], [8.15, -1.48, 18.11], [10.87, -6.1, 18.17], [10.9, -3.03, 18.16], [2.71, -7.65, 18.14], [2.69, -4.58, 18.17], [11.3, -3.44, 1.72], [10.42, -0.86, 1.74], [12.24, -6.0, 1.7], [3.11, -3.45, 1.68], [2.2, -0.88, 1.72], [4.05, -6.02, 1.73], [5.85, -3.43, 1.72], [4.97, -0.87, 1.74], [6.79, -6.0, 1.69], [8.57, -3.45, 1.69], [7.66, -0.88, 1.73], [9.51, -6.02, 1.73], [10.43, -4.75, 3.94], [9.52, -2.16, 3.97], [11.33, -7.32, 3.98], [2.24, -4.75, 3.94], [1.33, -2.17, 3.94], [3.14, -7.31, 3.95], [4.97, -4.74, 3.93], [4.06, -2.16, 3.95], [5.88, -7.32, 3.96], [7.7, -4.75, 3.96], [6.8, -2.17, 3.95], [8.61, -7.31, 3.95], [9.56, -6.06, 6.23], [8.64, -3.48, 6.16], [7.72, -0.88, 6.22], [12.25, -6.05, 6.21], [11.37, -3.49, 6.17], [10.44, -0.89, 6.19], [4.05, -6.02, 6.16], [3.18, -3.47, 6.15], [2.26, -0.89, 6.14], [6.8, -6.02, 6.15], [5.89, -3.47, 6.16], [5.0, -0.9, 6.17], [8.58, -7.35, 8.48], [7.73, -4.78, 8.43], [6.87, -2.28, 8.42], [10.43, -4.8, 8.45], [9.64, -2.21, 8.39], [3.18, -7.37, 8.39], [2.3, -4.77, 8.46], [1.45, -2.26, 8.4], [5.82, -7.27, 8.33], [4.97, -4.74, 8.41], [4.14, -2.12, 8.42], [8.82, -3.0, 10.61], [3.43, -3.06, 10.62], [6.14, -1.44, 10.65], [0.56, -1.4, 10.6], [6.52, -7.78, 10.61], [9.03, -6.01, 10.65], [3.62, -6.06, 10.62], [6.26, -4.51, 10.63], [11.71, -4.42, 10.64], [11.37, -7.36, 8.77]], "top_of_the_easiest_route_A": [[2.73, -4.57, 20.08], [2.73, -1.49, 20.02], [5.46, -6.15, 20.09], [5.44, -3.02, 20.08], [8.15, -7.68, 20.03], [8.19, -4.57, 20.08], [8.18, -1.49, 20.02], [10.92, -6.15, 20.09], [10.9, -3.02, 20.08], [2.69, -7.68, 20.03], [3.64, -3.02, 20.58], [6.36, -7.69, 20.55], [6.38, -4.57, 20.77], [6.39, -1.48, 20.67], [9.07, -6.13, 20.8], [9.09, -3.02, 20.58], [11.82, -7.69, 20.55], [11.84, -4.57, 20.77], [0.93, -1.48, 20.67], [3.62, -6.13, 20.8], [1.3, -2.69, 22.59], [3.32, -7.82, 22.62], [2.3, -5.28, 22.69], [4.06, -2.7, 22.7], [6.01, -7.83, 22.69], [5.06, -5.27, 22.64], [6.76, -2.69, 22.59], [8.78, -7.82, 22.62], [7.76, -5.28, 22.69], [9.51, -2.7, 22.7], [11.47, -7.83, 22.69], [10.52, -5.27, 22.64], [2.8, -7.76, 12.51], [2.76, -4.64, 12.5], [2.71, -1.56, 12.48], [5.48, -6.19, 12.52], [5.46, -3.04, 12.51], [8.22, -7.7, 12.56], [8.22, -4.62, 12.52], [8.22, -1.54, 12.52], [10.96, -6.2, 12.54], [10.95, -3.07, 12.47], [3.67, -6.19, 13.12], [3.66, -3.08, 13.13], [6.39, -7.73, 13.14], [6.4, -4.62, 13.11], [6.41, -1.53, 13.17], [9.13, -6.16, 13.15], [9.14, -3.09, 13.13], [11.88, -7.73, 13.15], [11.86, -4.63, 13.13], [0.94, -1.56, 13.16], [0.93, -1.54, 15.05], [3.65, -6.16, 15.03], [3.65, -3.07, 15.02], [6.38, -7.71, 15.03], [6.38, -4.61, 15.02], [6.39, -1.53, 15.05], [9.12, -6.15, 15.04], [9.12, -3.07, 15.03], [11.85, -7.71, 15.04], [11.84, -4.62, 15.02], [4.57, -7.7, 15.63], [4.57, -4.61, 15.63], [4.58, -1.53, 15.64], [7.29, -6.16, 15.63], [7.3, -3.08, 15.63], [10.03, -7.69, 15.64], [10.03, -4.61, 15.64], [10.03, -1.53, 15.64], [12.75, -6.16, 15.64], [1.84, -3.08, 15.64], [1.83, -3.06, 17.54], [4.56, -7.68, 17.54], [4.55, -4.6, 17.55], [4.56, -1.52, 17.54], [7.28, -6.14, 17.55], [7.29, -3.06, 17.54], [10.02, -7.68, 17.54], [10.01, -4.59, 17.56], [10.01, -1.52, 17.55], [12.74, -6.14, 17.55], [2.73, -1.52, 18.11], [5.46, -6.13, 18.17], [5.48, -3.06, 18.16], [8.21, -7.68, 18.14], [8.19, -4.61, 18.17], [8.19, -1.52, 18.11], [10.92, -6.13, 18.17], [10.94, -3.06, 18.16], [2.75, -7.68, 18.14], [2.74, -4.61, 18.17], [11.26, -3.41, 1.72], [10.37, -0.84, 1.73], [12.2, -5.98, 1.69], [3.07, -3.43, 1.68], [2.16, -0.86, 1.72], [4.01, -6.0, 1.73], [5.81, -3.41, 1.72], [4.92, -0.84, 1.74], [6.75, -5.98, 1.69], [8.53, -3.43, 1.68], [7.62, -0.86, 1.73], [9.47, -6.0, 1.73], [10.35, -4.69, 3.94], [9.43, -2.11, 3.96], [11.25, -7.27, 3.97], [2.15, -4.69, 3.94], [1.24, -2.12, 3.93], [3.05, -7.26, 3.93], [4.89, -4.69, 3.92], [3.98, -2.11, 3.94], [5.79, -7.27, 3.96], [7.62, -4.7, 3.95], [6.71, -2.12, 3.95], [8.52, -7.26, 3.94], [9.41, -5.97, 6.18], [8.54, -3.4, 6.15], [7.55, -0.82, 6.16], [12.13, -5.96, 6.17], [11.27, -3.36, 6.23], [10.31, -0.81, 6.17], [3.94, -5.95, 6.17], [3.04, -3.41, 6.1], [2.12, -0.78, 6.12], [6.68, -5.96, 6.14], [5.76, -3.39, 6.15], [4.83, -0.85, 6.22], [8.36, -7.32, 8.46], [7.66, -4.67, 8.34], [6.68, -2.2, 8.39], [11.12, -7.19, 8.44], [10.32, -4.64, 8.43], [9.39, -2.03, 8.36], [2.97, -7.32, 8.41], [2.15, -4.63, 8.46], [2.8, -2.01, 8.47], [5.65, -7.08, 8.46], [4.78, -4.61, 8.37], [9.07, -3.12, 10.6], [3.66, -3.15, 10.57], [6.46, -1.33, 10.63], [1.11, -1.59, 10.28], [6.53, -7.81, 10.68], [12.09, -7.83, 10.62], [9.21, -6.14, 10.6], [3.69, -6.2, 10.59], [11.82, -4.74, 10.66], [6.35, -4.62, 10.58]]}, "notes_on_the_results": {"doubts": ["For Nb in place of Mo, with one Mo vacancy, at the interface: its highest hop along [1-12] moves 4 atoms at once, by 9.6 Å in all, in a cell only 8.2 Å wide, so its barrier may depend on that width.", "For Nb as an interstitial, or on a site beside an interstitial Mo atom, at the interface: in this narrow cell it can travel through its periodic image, by a closed row of displaced atoms or by leaving a part of itself behind, which is no lone defect's route. Such forms, and the hops whose proposed paths do so, were set aside. ", "For Nb as an interstitial, or on a site beside an interstitial Mo atom, at the interface: its highest hop along [-111] moves 6 atoms at once, by 9.1 Å in all, in a cell only 8.2 Å wide, so its barrier may depend on that width."]}, "run_times": ["search for forms and paths on the learned potential PET-MAD, 58 runs (127 to 151 atoms): 2 to 3,672 s each on 8 vCPUs (AMD EPYC, AMD EPYC 9755, Intel Xeon).", "search for forms and paths on the learned potential PET-MAD, 5 runs (149 to 151 atoms): 38 to 8,676 s each on 16 vCPUs (AMD EPYC, AMD EPYC 9755, Intel Xeon 6975P-C).", "force constants on the learned potential PET-MAD, from which DFT's optimiser starts, 57 runs (149 to 151 atoms): 34 to 483 s each on 8 vCPUs (AMD EPYC, AMD EPYC 9755, Intel Xeon).", "r²SCAN relaxations of forms, paths and saddles in the DFT code, 74 runs (149 to 151 atoms): 11 to 224 s each on one H100.", "r²SCAN single point, with a search for lower electronic states, in the DFT code, 33 runs (127 to 151 atoms): 33 to 50 s each on one H100.", "PBEsol stresses of the perfect crystal, for its lattice, in the DFT code (1 atoms): 5 s on 16 vCPUs (AMD EPYC).", "PBEsol single point, with a search for lower electronic states, in the DFT code, 13 runs (127 to 151 atoms): 19 to 40 s each on one H100.", "RPBE stresses of the perfect crystal, for its lattice, in the DFT code (1 atoms): 4 s on 16 vCPUs (AMD EPYC).", "RPBE single point, with a search for lower electronic states, in the DFT code, 13 runs (127 to 151 atoms): 17 to 32 s each on one H100.", "r²SCAN relaxations of forms, paths and saddles in the DFT code, 11 runs (127 to 151 atoms): 227 to 6,513 s each on 8 vCPUs (AMD EPYC, AMD EPYC 9755, Intel Xeon, Intel Xeon 6975P-C).", "r²SCAN single point, with a search for lower electronic states, in the DFT code (150 atoms): 35 s on one H200.", "PBEsol single point, with a search for lower electronic states, in the DFT code, 2 runs (128 to 150 atoms): 23 to 24 s each on one H200.", "RPBE single point, with a search for lower electronic states, in the DFT code, 2 runs (128 to 150 atoms): 18 to 21 s each on one H200.", "r²SCAN single point, with a search for lower electronic states, in the DFT code (128 atoms): 265 s on 16 vCPUs (AMD EPYC)."]}